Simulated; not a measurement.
{"formula": "Rb2AgPS4", "space_group": "P-1", "property": "Seebeck coefficient against doping and temperature", "of": {"carriers": "electrons"}, "method": {"name": "Boltzmann equation at a constant relaxation time, on r²SCAN's bands with spin–orbit coupling and without rVV10", "program": "The DFT code and BoltzTraP2 26.3.1", "known_error": "In our only tests with gaps over 1 eV in r²SCAN, on three oxides and TiCoSb, whose gaps reach 2.2 eV, it fell short of all 14 measured coefficients, typically by a third. Our checks add no k-points between the lines that a note describes, so a value can occasionally be off by several times what they show, above all where many bands cross near an edge, as in a supercell."}, "notes": ["Each mass is that of one parabolic band with as many electrons and the same conductivity or Seebeck coefficient.", "The values without an axis are for grains of all orientations side by side. In so low a symmetry the axes are the conductivity's principal ones, which are found anew at each doping and temperature.", "While one sign of carrier conducts, the coefficient depends on how the relaxation time changes with energy, and not on its length. The second set of values has scattering in proportion to the density of states, which in doped crystals missed measurements by more, nearly always falling short, and sometimes had the wrong sign.", "The highest power factor is sought among the dopings of 10¹⁷ to 10²¹ per cm³ that give the coefficient the carriers' own sign, and leave the Fermi level within 0.5 eV of the gap.", "Doping only moves the Fermi level in the static crystal's bands, which is crude at 10²¹ per cm³. Phonon drag and polarons are left out, and whether the crystal can be so doped or so heated isn't calculated.", "The remaining notes are on the crystal's structure and ground state.", "r²SCAN+rVV10 puts Cu's and Ag's filled d levels too high, so such a compound's gap is typically 0.6 to 1.1 eV too narrow, and can close."], "values": {"net_doping_per_cm3": [1e+18, 1e+19, 1e+20, 1e+21], "seebeck_coefficient_microvolt_per_K": {"300 K": [-582, -384, -198, -49], "600 K": [-667, -469, -274, -96], "900 K": [-710, -512, -314, -126]}, "seebeck_coefficient_with_scattering_by_density_of_states_microvolt_per_K": {"300 K": [-521, -324, -143, -43], "600 K": [-624, -426, -235, -74], "900 K": [-676, -478, -282, -102]}, "seebeck_coefficient_by_axis_microvolt_per_K": {"best conducting": {"300 K": [-595, -398, -211, -53], "600 K": [-679, -480, -284, -99], "900 K": [-717, -519, -321, -128]}, "second": {"300 K": [-545, -347, -154, null], "600 K": [-606, -407, -209, -115], "900 K": [-645, -447, -251, -142]}, "third": {"300 K": [-555, -358, -167, null], "600 K": [-646, -448, -255, -26], "900 K": [-705, -507, -310, -65]}}, "conductivity_over_relaxation_time_1e18_per_ohm_m_s": {"300 K": [0.027, 0.27, 2.5, 19], "600 K": [0.022, 0.22, 2.2, 18], "900 K": [0.02, 0.2, 1.9, 17]}, "conductivity_over_relaxation_time_by_axis_1e18_per_ohm_m_s": {"best conducting": {"300 K": [0.057, 0.57, 5.6, 50], "600 K": [0.053, 0.53, 5.2, 47], "900 K": [0.049, 0.49, 4.8, 44]}, "second": {"300 K": [0.014, 0.14, 1.2, 3.3], "600 K": [0.008, 0.079, 0.72, 3.9], "900 K": [0.0052, 0.052, 0.48, 3.9]}, "third": {"300 K": [0.0084, 0.083, 0.74, 3.0], "600 K": [0.0056, 0.056, 0.52, 2.9], "900 K": [0.0047, 0.046, 0.45, 2.6]}}, "fermi_level_above_the_conduction_band_bottom_eV": {"300 K": [-0.11, -0.05, 0.02, 0.16], "600 K": [-0.28, -0.16, -0.03, 0.15], "900 K": [-0.47, -0.29, -0.1, 0.13]}, "conductivity_mass_in_electron_masses": {"300 K": [1.1, 1.1, 1.1, 1.5], "600 K": [1.3, 1.3, 1.3, 1.6], "900 K": [1.4, 1.4, 1.5, 1.7]}, "seebeck_mass_in_electron_masses": {"300 K": [2.0, 2.0, 2.0, 1.6], "600 K": [1.9, 1.9, 1.9, 1.7], "900 K": [1.8, 1.8, 1.8, 1.6]}, "highest_power_factor_over_relaxation_time_1e10_W_per_m_K2_s": {"300 K": 11, "600 K": 21, "900 K": 29}, "doping_at_that_power_factor_per_cm3": {"300 K": 2e+20, "600 K": 4e+20, "900 K": 5e+20}, "seebeck_coefficient_at_that_power_factor_microvolt_per_K": {"300 K": -146, "600 K": -168, "900 K": -174}, "gap_of_these_bands_eV": 2.71}, "structure": {"cell": {"a": 6.608, "b": 6.846, "c": 10.895, "alpha": 95.13, "beta": 107.68, "gamma": 111.35}, "sites": [["Rb", "2i", 0.0587, 0.0204, 0.3102], ["Rb", "2i", 0.3487, 0.7309, 0.1023], ["Ag", "2i", 0.2845, 0.5911, 0.4147], ["P", "2i", 0.3668, 0.6441, 0.7338], ["S", "2i", 0.0732, 0.5599, 0.7841], ["S", "2i", 0.3419, 0.3689, 0.6233], ["S", "2i", 0.3439, 0.2305, 0.0989], ["S", "2i", 0.374, 0.8687, 0.62]], "relaxed_in": "r²SCAN+rVV10", "starting_structure": "a calculated one from the Materials Project"}, "ground_state": {"method": "r²SCAN+rVV10", "program": "dft", "energy_above_hull_meV_per_atom": 0, "magnetic_order": "none"}, "notes_on_the_results": {"notes": ["The bands have a gap of 2.71 eV, against a gap of 2.72 eV without spin–orbit coupling.", "Within 0.3 eV of their bottom, the conduction bands have minima at Γ (one valley), at the zone-boundary point k = (0.5, 0, 0) (one valley) and at a point near k = (−0.24, 0.02, 0.25) (2 valleys, 0.19 eV higher). Here k is in the reciprocal axes of the conventional cell. Valleys with a barrier of under 15 meV between them count as one. Where two bands cross, the interpolation can make the crossing look like a valley.", "The sums count the calculated bands' states within 1.2 eV of the band edges, with BoltzTraP2's limit on the Fermi function's argument (fd._FD_XMAX) set to 60. For the second set, our script finds the mean squared velocity at each energy in bins of 0.005 meV, on up to eight randomly shifted k-meshes.", "BoltzTraP2 interpolated the bands from 681 k-points that symmetry leaves distinct, and misses further points near the edges by about 1 meV. The crystal's lattice planes lie up to 10.1 Å apart, so each k-point near a band edge was put on a line of 12 across the zone, at right angles to those planes. As a check, the sums were repeated with lines of half as many, and with a Fourier series that is smoother from one line to the next, each time with other random shifts. That changes the given tables of Seebeck coefficients and conductivities by 5% or less, with a coefficient's size taken as at least 86 μV/K and at most 500. Any that it changes by over 5%, or doesn't give, is null, as is an axis's coefficient wherever its conductivity is. So is any mass or power factor that rests on one, or itself changes by over 10%, or whose best doping isn't settled."]}, "run_times": {"this_property": ["r²SCAN single point (16 atoms, 24 k-points): 20 s on 4 vCPUs (AMD EPYC).", "r²SCAN single point (16 atoms, 90 k-points): 12 s on 16 vCPUs (AMD EPYC).", "r²SCAN single point with band energies, 2 runs (16 atoms, 24 k-points): 9 s (bands at 52 k-points) and 20 s (bands at 107 k-points) on 16 vCPUs (AMD EPYC).", "r²SCAN single point with band energies (16 atoms, 24 k-points, bands at 15 k-points): 41 s on 4 vCPUs (AMD EPYC).", "r²SCAN+SOC single point with band energies, 3 runs (16 atoms, 24 k-points): from 53 s (bands at 46 k-points) to 3.0 min (bands at 196 k-points) on 16 vCPUs (Intel Xeon), summing to 5.1 min.", "r²SCAN+SOC single point with band energies, 2 runs (16 atoms, 24 k-points, bands at 183 k-points): 3.5 to 4.4 min each on 16 vCPUs (Intel Xeon).", "BoltzTraP2, band interpolation and Boltzmann transport, 3 runs (16 atoms, 14 bands): from 19 s to 26 s (both of those: 681 irreducible k-points) on 4 vCPUs (AMD EPYC), summing to 68 s.", "BoltzTraP2, band interpolation and search for valleys (16 atoms, 14 bands, 321 irreducible k-points): 2 s on 4 vCPUs (AMD EPYC).", "Together these used 3.8 vCPU-hours."]}}